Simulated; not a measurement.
{"fragment": "CH2NH2", "formula": "CH4N", "face": "β-Mo₂N(001)", "about": "Part of a network of reactions for the thermal atomic layer deposition of Mo2N on itself. The slab was cut from the crystal at rev-vdW-DF2's lattice (a = 4.244, c = 7.987 Å), and is 10.3 Å thick, with its lowest 67% of atoms held and Mo and N outermost. In rev-vdW-DF2 it had the lowest surface energy of 12 endings with the film's own formula, of 8 low-index faces that aren't polar, each in its smallest cell. In rev-vdW-DF2's tests of this slab with Cl, CO and an adatom, a finer k-mesh than the energies' moved an energy of adsorption by up to 0.03 eV (1.3%), a wider cell (where the site was the same) by 0.01 eV (0.4%), and more held layers by 0.01 eV (0.6%), where the percentages are of those energies' mean size. In rev-vdW-DF2 3.5% of the bulk crystal's phonon modes are imaginary, down to 125i cm⁻¹, so it may distort, though this slab didn't. By that functional's static energies this ending would take up more N wherever the film is stable, so a lone fragment here binds to a face that would probably be partly covered. Vibrations are taken on a rigid slab, so by the reduced mass the stretch of a bond to one of its N, other than H's, can be a quarter or more too low. The film is taken to be this form of the crystal, though it may grow in another, or be amorphous.", "method": "Plane-wave PAW DFT. rev-vdW-DF2 made the structures and vibrations, from starts that learned potentials proposed, and r²SCAN+rVV10, optB88-vdW and RPBE are single points on those structures. optB88-vdW is close kin to rev-vdW-DF2, so their agreement shows little, and RPBE has no dispersion, so it binds large fragments too weakly. A star marks what is adsorbed. Each fragment is alone in its cell on a clean face, where a film that grows is crowded and rough. Energies are electronic, with no zero-point energy unless they say so. The slab is Mo72N36, with its lowest 72 atoms held, in a cell of 1.08 nm² by 25 Å, with a dipole correction. Its k-mesh is 2×2 shifted for structures and 3×3 shifted for energies, which are extrapolated from a Gaussian smearing of 0.2 eV. Each energy had a search for lower electronic states. rev-vdW-DF2's also tested for a magnet, and the other methods have spin only where it found one. Free molecules and solids were relaxed in rev-vdW-DF2 too, in cells and meshes of their own, and each method has one cutoff for them and the slab. Atoms count as bonded within 1.22 times the sum of their covalent radii plus 0.1 Å, and hollows of different stacking aren't told apart. Wavenumbers are with the slab held still, so by the reduced mass the stretch of a bond to one of its atoms is too low, by up to about half where that atom is much the lighter.", "search": "The learned potential PET-MAD relaxed 40 starts, which were made by docking it at random sites. It then tried 16 changes to the lowest. Another learned potential relaxed 96 more starts. DFT relaxed 5 of the proposed structures.", "known_errors": ["Against 9 binding energies of H, O and small molecules on Ru, Rh and Ir, derived from measurements, the mean absolute error was 0.33 eV (29% of the mean size) in rev-vdW-DF2, 0.49 (43%) in r²SCAN+rVV10, 0.33 (29%) in optB88-vdW and 0.29 (25%) in RPBE. In rev-vdW-DF2, all of them were too strong. RPBE's error is mostly that of NH₃ and two alkanes, which it binds too weakly or not at all. In rev-vdW-DF2, 7 differences between them of over 0.2 eV (0.61 on average) were 25% off, and 100% had the right sign. So rev-vdW-DF2 missed our pass mark (0.2 eV and 25%, with differences under 50% off and 85% right in sign). Trends between faces are barely tested. No measured case had a halogen, a precursor or a large ligand, or was on Mo or a compound.", "A random 75 early fragments were searched again, about three times as hard and from another seed. In rev-vdW-DF2 that found a state over 0.1 eV lower (3% of a mean formation energy) in 6 of them, by at most 0.8 eV. The larger ones among them had had about 50 to 65 starts on PET-MAD, where later ones have 112."], "formation_energy_eV": {"reaction": "CH4(g) + NH3(g) → CH2NH2* + 1.5 H2(g)", "rev-vdW-DF2": -0.05, "r²SCAN+rVV10": -0.03, "optB88-vdW": -0.09, "RPBE": 0.88, "range": "0.97 eV, 370% of their mean size (0.06 eV without RPBE)", "signs": "differ, but only by RPBE's"}, "in_rev-vdW-DF2": {"bonded": "C to 1 Mo; N to 1 Mo", "bonds_to_the_slab_Å": {"C1–Mo(s)": [2.23], "N4–Mo(s)": [2.24]}, "own_bonds_Å": {"C1–H2": 1.1, "C1–H3": 1.1, "C1–N4": 1.51, "N4–H5": 1.02, "N4–H6": 1.02}, "bader_charge_e": -0.34, "bader_charges_e": {"C1": -0.01, "H2": -0.02, "H3": -0.01, "N4": -1.02, "H5": 0.36, "H6": 0.36}, "work_function_eV": {"clean": 4.15, "with_it": 3.65}, "d_band_centre_of_the_bonded_atoms_when_clean_eV": -0.3, "largest_move_of_a_slab_atom_Å": 0.12, "wavenumbers_cm-1": "78 135 197 384 469 527 548 877 1010 1037 1109 1256 1393 1549 2921 2978 3339 3413", "poses_and_their_eV_above_it_on_the_structures_mesh": [["C to 1 Mo; N to 1 Mo", 0.0], ["C to 1 Mo; N to 1 Mo", 0.03]], "structure_Å": "C1 0.00 0.00 1.83; H2 0.96 -0.33 2.26; H3 -0.81 -0.42 2.45; N4 -0.06 1.51 1.90; H5 -0.86 1.82 2.46; H6 0.78 1.89 2.35; Mo(s) -0.25 -0.65 -0.29; Mo(s) -0.25 2.24 -0.21"}, "doubts": ["Some of these results are doubtful; see the notes after them."], "notes_on_the_results": {"doubts": ["It had the program's warning on its electronic state: density in vacuum."]}, "run_times": ["a search for a fragment's poses with the learned potential PET-MAD (114 atoms): 340 s on 16 vCPUs (Intel Xeon).", "relaxations with a learned potential, and not DFT (114 atoms): 11 s on one shared H100.", "rev-vdW-DF2 relaxation of a slab, 6 runs (108 to 114 atoms): 56 to 438 s each on 16 vCPUs (AMD EPYC, Intel Xeon).", "rev-vdW-DF2 single point on a slab, with a search for lower electronic states, 3 runs (108 to 114 atoms): 35 to 473 s each on 16 vCPUs (AMD EPYC, Intel Xeon).", "r²SCAN+rVV10 single point on a slab, with a search for lower electronic states, 2 runs (108 to 114 atoms): 279 to 332 s each on 16 vCPUs (Intel Xeon).", "optB88-vdW single point on a slab, with a search for lower electronic states, 2 runs (108 to 114 atoms): 64 to 247 s each on 16 vCPUs (AMD EPYC, Intel Xeon).", "RPBE single point on a slab, with a search for lower electronic states, 2 runs (108 to 114 atoms): 167 to 180 s each on 16 vCPUs (Intel Xeon).", "rev-vdW-DF2 force constants of an adsorbate by finite differences in the DFT code (114 atoms): 597 s on 16 vCPUs (AMD EPYC)."]}